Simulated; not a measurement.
{"material": "amorphous Si₆₄C₁₇N₁₁O₈ at 2.235 g/cm³", "nominal_atomic_percent": {"C": 17.0, "N": 11.0, "O": 8.0, "Si": 64.0}, "how_its_cells_were_made": "Learned potentials (NEPs) cooled 6 melts of about 100 atoms (starting temperature 3200 to 3800 K) at 7.1 to 30 K/ps, at the stated density. Of several coolings of each, the amorphous one of lowest energy was annealed by the learned potential PET-MAD. The amorphous ones were 6 from the NEP fitted to PBEsol. VASP, in r²SCAN+rVV10 without spin, then relaxed each glass's atoms at 0 K. Springs hindered gas molecules from forming while it was hot, and O from bonding to C or H. The density is an input. So fast a quench leaves far more dangling bonds than a real film has, and the composition may really crystallise or unmix.", "cell": "Number 5 of 6. One cell's values scatter about the glass's.", "atoms_in_the_cell": {"C": 17, "N": 10, "O": 8, "Si": 63}, "structure": {"method": "A learned potential's quench, last relaxed in r²SCAN+rVV10 by our DFT code.", "cubic_cell_side_angstrom": 11.853, "positions_angstrom": {"C": [[7.7, 1.17, 3.0], [6.83, 1.37, 5.9], [3.76, 9.53, 7.74], [2.72, 11.44, 10.3], [9.85, 11.1, 1.9], [11.53, 3.48, 10.92], [11.56, 10.42, 10.97], [7.2, 9.39, 8.31], [11.2, 1.9, 8.05], [1.42, 9.12, 5.48], [0.81, 10.71, 8.16], [8.8, 3.41, 10.03], [8.26, 10.31, 11.22], [7.17, 3.94, 1.55], [2.09, 8.53, 10.34], [7.09, 1.24, 0.02], [7.57, 0.7, 9.14]], "N": [[10.25, 6.0, 10.36], [0.97, 5.67, 9.56], [3.38, 10.4, 3.02], [3.97, 9.45, 0.52], [5.42, 11.31, 10.99], [0.7, 1.06, 0.33], [10.29, 2.23, 1.67], [11.43, 8.17, 9.11], [9.92, 0.9, 11.22], [6.08, 10.69, 1.83]], "O": [[2.33, 4.86, 0.17], [2.75, 3.44, 10.01], [4.97, 8.45, 10.08], [11.19, 7.76, 2.47], [9.72, 10.46, 8.77], [1.98, 7.36, 7.68], [3.87, 6.85, 11.85], [3.86, 7.59, 5.6]], "Si": [[4.69, 9.53, 2.15], [8.89, 9.9, 3.22], [4.22, 2.81, 9.35], [7.51, 6.88, 0.94], [8.45, 1.63, 10.6], [0.62, 8.88, 11.64], [1.14, 0.91, 2.02], [6.9, 11.25, 3.32], [3.28, 0.08, 2.1], [3.86, 5.36, 0.64], [1.03, 3.07, 2.95], [3.15, 3.52, 3.46], [3.75, 8.29, 11.17], [3.87, 11.1, 11.72], [8.22, 7.76, 8.92], [7.99, 8.99, 6.64], [11.23, 0.06, 5.24], [8.51, 5.79, 4.41], [2.26, 9.13, 3.66], [3.08, 0.84, 8.73], [10.65, 7.62, 10.81], [6.66, 4.53, 3.32], [8.85, 4.91, 1.38], [6.76, 11.19, 0.24], [11.13, 5.44, 8.91], [10.44, 7.42, 7.73], [6.29, 4.93, 0.14], [2.78, 8.34, 6.6], [0.93, 0.06, 10.79], [7.88, 1.33, 7.33], [6.56, 6.33, 8.16], [11.52, 11.17, 2.88], [4.39, 5.43, 3.04], [9.88, 4.53, 11.2], [1.31, 7.32, 9.18], [1.28, 10.83, 6.32], [10.17, 1.85, 6.56], [7.16, 6.96, 5.93], [9.3, 0.96, 2.2], [0.69, 0.83, 8.63], [2.41, 10.02, 9.13], [10.55, 3.65, 2.75], [5.4, 8.63, 8.51], [11.38, 8.37, 5.65], [11.26, 10.01, 9.15], [6.71, 2.11, 1.63], [4.63, 1.72, 3.07], [3.69, 11.3, 6.82], [5.45, 0.38, 5.1], [5.89, 1.04, 10.34], [7.01, 4.32, 9.76], [9.54, 3.58, 4.91], [4.02, 7.61, 3.9], [7.51, 2.4, 4.49], [0.48, 8.96, 2.19], [1.5, 4.34, 10.66], [10.65, 3.19, 9.18], [9.76, 10.11, 5.45], [9.94, 11.06, 11.79], [11.12, 1.98, 0.08], [8.49, 8.4, 11.21], [10.03, 7.72, 3.69], [8.12, 10.73, 9.32]]}}, "density": {"method": "It's an input.", "g_per_cm3": 2.23}, "pressure": {"method": "The static pressure at that density, in r²SCAN+rVV10 by our DFT code.", "known_error": "It was within 1.5 GPa of VASP's in 19 films. It depends on the quench, and isn't a prediction of a deposited film's stress.", "gpa": -6.4}, "thermal_conductivity": {"method": "Calculated by the harmonic theory of Allen and Feldman, in r²SCAN+rVV10 without spin, by our plane-wave PAW DFT code. That relaxed the cell's atoms again at its volume, to 0.003 eV/Å, and found its force constants by perturbation theory, at 500 eV and the k-point (¼, ¼, ¼). They were interpolated to 4×4×4 wavevectors, with the long-ranged forces of the Born charges. A mode's diffusivity sums its couplings to the others by the heat flux, and we gave that sum's delta function a Gaussian's standard deviation of 1.3 meV, which is four spacings of the lower half of the modes. The modes have Bose–Einstein statistics, and the structure is frozen at every temperature. Anharmonicity, the long free paths of sound waves, any electrons' heat and a film's interfaces are left out.", "known_error": "It failed its check, and can read far too low. For 17 films of silicon nitride, silicon and carbon at room temperature, it gave a median 0.7 of the measured value, and 0.4 to 1.0 for eight in ten. It told them apart no better than one constant does. Hydrogenated silicon came out at a third of the measured value, and a bulk diamond-like carbon at under a tenth. Three carbon films read 0.8 to 1.5 at room temperature, and 0.4 to 0.9 at 100 K.", "cautions": ["Some of these results are doubtful; see the notes after them."], "at_300_k_w_per_m_k": 0.671, "along_x_y_and_z_at_300_k_w_per_m_k": [0.727, 0.656, 0.631], "by_temperature_w_per_m_k": {"100 K": 0.34, "150 K": 0.483, "200 K": 0.574, "250 K": 0.632, "300 K": 0.671, "400 K": 0.717, "500 K": 0.742, "600 K": 0.757}, "notes_on_the_results": {"cautions": ["In this cell, halving or doubling the Gaussian changes the value at 100 K by 11%."]}}, "dielectric_response": {"method": "Perturbation theory in r²SCAN+rVV10 by our DFT code, on a shifted 2×2×2 mesh, with the ions' part from the harmonic modes at Γ. One soft mode can dominate that part in a cell.", "known_error": "These weren't checked against measurements, and defect levels in a quenched cell's gap can inflate them. In 16 cells the electronic constant was a median 7% above that of a method in VASP, and the static one 11%.", "electronic_dielectric_constant": 10.6, "static_dielectric_constant": 15.4, "mean_born_charges_e": {"C": -2.88, "N": -3.18, "O": -2.57, "Si": 1.61}}, "notes_on_the_results": {"remarks": ["The cells that count have small voids, as 3% of their volume lies over 2.5 Å from any atom."]}, "run_times": ["r²SCAN+rVV10 relaxation, perturbation theory with a field and Allen–Feldman sums in our DFT code (98 atoms): 855 s on 16 vCPUs (AMD EPYC)."]}